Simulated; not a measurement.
{"formula": "Na2MnBr6", "space_group": "P2_1/c", "property": "a calculation that gave no result", "of": {"calculation": "magnetocrystalline anisotropy", "settings": {"functional": "r2SCAN", "self-consistent": false}}, "method": {"name": "magnetocrystalline anisotropy, for the crystal as relaxed in r²SCAN+U+rVV10 (U = 1.7 eV on Mn)", "program": "dft"}, "notes": ["The remaining notes are on the crystal's structure and ground state.", "In our tests on five chlorides and bromides, the gap in r²SCAN with a U was up to 1.5 eV too narrow.", "r²SCAN+U+rVV10 can choose the wrong magnetic order, or give one to a crystal that really has none."], "structure": {"cell": {"a": 6.775, "b": 7.109, "c": 11.84, "beta": 123.87}, "sites": [["Na", "4e", 0.2906, 0.0915, 0.7582], ["Mn", "2a", 0, 0, 0], ["Br", "4e", 0.1313, 0.0165, 0.2416], ["Br", "4e", 0.2288, 0.7045, 0.0484], ["Br", "4e", 0.352, 0.1892, 0.0547]], "relaxed_in": "r²SCAN+U+rVV10 (U = 1.7 eV on Mn)", "starting_structure": "a calculated one from the Alexandria database"}, "ground_state": {"method": "r²SCAN+U+rVV10", "program": "dft", "energy_above_hull_meV_per_atom": 71, "magnetic_order": "ferromagnetic"}, "notes_on_the_results": {"notes": ["The anisotropy is not settled, since second variation comes out unstable, and self-consistent runs alone aren't made for an order of so low a symmetry. The finest k-mesh has 36 points, with a smearing of 0.05 eV. An unstable response may be the method's fault, or the calculated collinear order may be no minimum."]}, "run_times": {"this_calculation": ["r²SCAN single point with force-theorem magnetic anisotropy, stopped by an error, 3 runs (18 atoms, 36 k-points, spin-polarised): 44 s to 1.9 min each on 16 vCPUs (Intel Xeon), summing to 3.5 min.", "r²SCAN single point (18 atoms, 36 k-points, spin-polarised): 33 s on 16 vCPUs (Intel Xeon).", "pymatgen, Ewald sums of magnetic dipoles: 1 s on 4 vCPUs (Intel Xeon).", "Together these used 65 vCPU-minutes."]}}